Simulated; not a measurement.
{"property": "binding energies and charge levels of a defect pair", "host": "β-Ga₂O₃", "formula": "Ga2O3", "space_group": "C2/m", "defect": "C on a site of O next to Zn on a site of Ga", "symbol": "C_O–Zn_Ga", "method": "The defects' values and the gaps are calculated by DFT, and not measured. The main ones are the hybrid HSE06's, with PBE0's and r²SCAN's beside them where those were obtained. The program is the DFT code, a plane-wave PAW code, at 420 eV, with one mean-value k-point in each supercell. In every functional the cell is held at r²SCAN's lattice, and the host's sites and the distances between them are r²SCAN's. At each charge r²SCAN relaxed many starts in the small cell (sites, bonds made or broken, spins and random moves), and the best of those in the main cell. HSE06 then relaxed the best few at the charges that might be stable, with further starts where a carrier might settle on one atom. PBE0, whose gap is wider, relaxed HSE06's lowest states again. Charged cells have Kumagai and Oba's correction (Phys. Rev. B 89, 195205), by our own code, with the static permittivity. Band edges are the perfect crystal's in the same functional, a hybrid's from a coarse mesh plus r²SCAN's change to a fine one, and they aren't shifted to the measured gap. As a check of the size, r²SCAN's lowest structures were relaxed again in the large cell. There is no spin–orbit coupling, dispersion term or vibrational energy. Each run's spin is collinear and fixed. Open shells with no net spin were tried only on dangling bonds in a covalent crystal, or where some moments had turned over by themselves. Holes on separate anions were mostly tried only with parallel spins, so their net spin is undecided.", "known_error": "Against 60 measured levels of pairs, most of them in Si and none a deep one in an oxide, this method's HSE06 missed by 0.09 eV on average and by at most 0.42, so close levels or spins may be in the wrong order, and 14 of the 60 came out metastable or at or beyond a band's edge. Against 18 measured binding energies HSE06 missed by 0.21 eV on average and by at most 0.74, nearly always binding too strongly. Other functionals' values weren't checked against measurements. Levels in wide-gap oxides and nitrides are probably less sure, since they move with the share of exact exchange. The large cell moved about 95% of r²SCAN's levels and bindings by 0.09 eV or less, though it tends to move a layered host's further. Searching 61 defects again, with three times the random moves, found a lower state in HSE06 for 5 of them, by 0.2 to 0.5 eV, and at 7 of 183 stable charges.", "definitions": "The two parts are nearest neighbours of their kinds of site, and an interstitial lies beside its partner or on an atom beside it. A binding energy is the separate parts' energy less the pair's, so it's positive where they attract. At a fixed charge the parts share it in the cheapest way that their counted states allow, which may leave a hole (h⁺) or an electron (e⁻) to the crystal. At a given Fermi level each has its own stable charge, and electrons come and go at that level. A neutral defect is the lowest of its neutral state and its charged ones with their carriers given to the crystal, at the band's edge or self-trapped. Each charge has the lowest sites, shape and spin that were found for it, so a level may join states on unlike sites. Levels are thermodynamic. Stable charges, structures and unlabelled values are HSE06's. A level at or just beyond an edge is of a localised state, and may lie inside the real gap, above all where HSE06's is too narrow. Another functional's values are for the same charges, from its own valence band, and may lie outside its own gap. They're left out where no such state was obtained in it, or its lowest isn't counted. A state isn't counted if a carrier has over 30% of its weight spread on the far half of the atoms, so shallow, hydrogen-like levels are missing, and such a donor or acceptor shows as charged across the gap. Nor is one in which the host breaks down at an extreme charge, by joining its anions with more holes than the parts bring or by further atoms leaving their sites, though most that have a milder charge's shape do count, as do most pairs with v_O at +2. Such states weren't searched in full. A state's energy is its cell's less the perfect cell's, with its electrons exchanged at the valence band's top and no reservoir for its atoms. Its nearest atoms are in Å from its middle. An atom's moment is the spin in its share of the cell, which can be a neighbour's dangling bond's. A small v is a vacancy.", "notes_with_values_in_HSE06_unless_they_name_another_method": ["Some of these results are doubtful; see the notes after them."], "band_gap_eV": {"HSE06": 4.18, "PBE0": 4.9, "r2SCAN": 3.03}, "binding_energies": {"at_fixed_charge": [{"reaction": "C_O(+4) + Zn_Ga(+1) → C_O–Zn_Ga(+5)", "doubt": "Undecided, since in HSE06 it would move by -0.6 eV with the rearranged states that aren't counted.", "binding_eV": {"HSE06": 4.12, "PBE0": 4.12, "r2SCAN": 3.56, "r2SCAN_in_the_large_cell": 3.52}}, {"reaction": "C_O(+4) + Zn_Ga(-1) → C_O–Zn_Ga(+3)", "binding_eV": {"HSE06": 2.27, "PBE0": 2.27, "r2SCAN": 2.35, "r2SCAN_in_the_large_cell": 2.33}}, {"reaction": "C_O(+1) + Zn_Ga(-1) → C_O–Zn_Ga(0)", "binding_eV": {"HSE06": 0.77, "PBE0": 0.77, "r2SCAN": 0.8, "r2SCAN_in_the_large_cell": 0.8}}, {"reaction": "C_O(0) + Zn_Ga(-1) → C_O–Zn_Ga(-1)", "binding_eV": {"HSE06": -0.38, "PBE0": -0.38, "r2SCAN": -0.32, "r2SCAN_in_the_large_cell": -0.33}}, {"reaction": "C_O(-1) + Zn_Ga(-1) → C_O–Zn_Ga(-2)", "binding_eV": {"HSE06": -0.81, "PBE0": -0.81, "r2SCAN": -0.76, "r2SCAN_in_the_large_cell": -0.77}}], "by_fermi_level_in_HSE06": [{"fermi_level": "the host's own trapped hole's", "reaction": "C_O(+5) + Zn_Ga(+1) + e⁻ → C_O–Zn_Ga(+5)", "doubt": "Undecided, since in HSE06 it would move by -1.4 eV with the rearranged states that aren't counted.", "binding_eV": {"HSE06": 3.83}}, {"fermi_level": "mid-gap", "reaction": "C_O(+4) + Zn_Ga(-1) → C_O–Zn_Ga(+3)", "doubt": "Undecided, since in HSE06 it would move by +0.3 eV with the rearranged states that aren't counted.", "binding_eV": {"HSE06": 2.27}}, {"fermi_level": "the conduction band's bottom", "reaction": "C_O(-2) + Zn_Ga(-1) → C_O–Zn_Ga(-2) + e⁻", "binding_eV": {"HSE06": -1.03}}], "between_neutral_defects_in_HSE06": {"binding_eV": {"HSE06": 1.7}, "with_their_carriers_in_the_crystal": []}}, "stable_charges_in_HSE06": [5, 3, 0, -1, -2], "charge_transition_levels": [{"transition": "(+5/+3)", "above_valence_band_eV": {"HSE06": 1.75, "PBE0": 2.13, "r2SCAN": 0.79, "r2SCAN_in_the_large_cell": 0.8}, "below_conduction_band_in_HSE06_eV": 2.44}, {"transition": "(+3/0)", "above_valence_band_eV": {"HSE06": 2.93, "PBE0": 3.32, "r2SCAN": 1.94, "r2SCAN_in_the_large_cell": 1.94}, "below_conduction_band_in_HSE06_eV": 1.25}, {"transition": "(0/-1)", "above_valence_band_eV": {"HSE06": 3.05, "PBE0": 3.44, "r2SCAN": 2.23, "r2SCAN_in_the_large_cell": 2.23}, "below_conduction_band_in_HSE06_eV": 1.13}, {"transition": "(-1/-2)", "above_valence_band_eV": {"HSE06": 4.12, "PBE0": 4.5, "r2SCAN": 3.04, "r2SCAN_in_the_large_cell": 3.07}, "below_conduction_band_in_HSE06_eV": 0.06}], "levels_of_metastable_charges_between": [{"transition": "(+5/+4)", "above_valence_band_eV": {"HSE06": 2.22, "r2SCAN": 1.21}, "below_conduction_band_in_HSE06_eV": 1.96}, {"transition": "(+4/+3)", "above_valence_band_eV": {"HSE06": 1.27, "r2SCAN": 0.37}, "below_conduction_band_in_HSE06_eV": 2.92}, {"transition": "(+3/+2)", "above_valence_band_eV": {"HSE06": 3.42, "r2SCAN": 2.4}, "below_conduction_band_in_HSE06_eV": 0.76}, {"transition": "(+2/+1)", "above_valence_band_eV": {"HSE06": 2.84, "r2SCAN": 1.98}, "below_conduction_band_in_HSE06_eV": 1.35}, {"transition": "(+1/0)", "above_valence_band_eV": {"HSE06": 2.53, "r2SCAN": 1.43}, "below_conduction_band_in_HSE06_eV": 1.65}], "parts_alone": {"C_O": {"stable_charges_in_HSE06": [5, 4, 0, -1, -2], "charge_transition_levels": [{"transition": "(+5/+4)", "above_valence_band_eV": {"HSE06": 0.52, "PBE0": 0.91, "r2SCAN": -0.32, "r2SCAN_in_the_large_cell": -0.35}, "below_conduction_band_in_HSE06_eV": 3.66}, {"transition": "(+4/0)", "above_valence_band_eV": {"HSE06": 2.3, "PBE0": 2.68, "r2SCAN": 1.34, "r2SCAN_in_the_large_cell": 1.34}, "below_conduction_band_in_HSE06_eV": 1.89}, {"transition": "(0/-1)", "above_valence_band_eV": {"HSE06": 3.69, "PBE0": 4.07, "r2SCAN": 2.6, "r2SCAN_in_the_large_cell": 2.63}, "below_conduction_band_in_HSE06_eV": 0.49}, {"transition": "(-1/-2)", "above_valence_band_eV": {"HSE06": 3.96, "PBE0": 4.36, "r2SCAN": 3.24, "r2SCAN_in_the_large_cell": 3.24}, "below_conduction_band_in_HSE06_eV": 0.22}], "levels_of_metastable_charges_between": [{"transition": "(+4/+3)", "above_valence_band_eV": {"HSE06": 2.46, "PBE0": 2.84, "r2SCAN": 1.39, "r2SCAN_in_the_large_cell": 1.42}, "below_conduction_band_in_HSE06_eV": 1.73}, {"transition": "(+3/+2)", "above_valence_band_eV": {"HSE06": 2.19, "PBE0": 2.58, "r2SCAN": 1.23, "r2SCAN_in_the_large_cell": 1.21}, "below_conduction_band_in_HSE06_eV": 1.99}, {"transition": "(+2/+1)", "above_valence_band_eV": {"HSE06": 2.64, "PBE0": 3.03, "r2SCAN": 1.64, "r2SCAN_in_the_large_cell": 1.64}, "below_conduction_band_in_HSE06_eV": 1.54}, {"transition": "(+1/0)", "above_valence_band_eV": {"HSE06": 1.9, "PBE0": 2.29, "r2SCAN": 1.11, "r2SCAN_in_the_large_cell": 1.1}, "below_conduction_band_in_HSE06_eV": 2.28}]}, "Zn_Ga": {"stable_charges_in_HSE06": [1, 0, -1], "charge_transition_levels": [{"transition": "(+1/0)", "above_valence_band_eV": {"HSE06": 0.67, "PBE0": 1.05, "r2SCAN": -0.02, "r2SCAN_in_the_large_cell": -0.01}, "below_conduction_band_in_HSE06_eV": 3.51}, {"transition": "(0/-1)", "above_valence_band_eV": {"HSE06": 0.98, "PBE0": 1.36, "r2SCAN": 0.4, "r2SCAN_in_the_large_cell": 0.41}, "below_conduction_band_in_HSE06_eV": 3.21}]}}, "states": [{"method": "HSE06", "charge": 5, "stable_for_fermi_levels_eV": [0.0, 1.75], "net_spin_μB": 0, "structure": "One O lies between the sites, with 1 C at 1.27 Å, 1 Ga at 1.94 Å and 2 O at 2.18 to 2.21 Å. One C lies between the sites, with 3 O at 1.27 to 1.28 Å. One Zn lies 0.89 Å from a 4-fold site of Ga, with 4 O at 1.82 to 2.29 Å. A 3-fold site of O is empty, 1.78 Å from the O, 2.25 Å from the C and 3.98 Å from the Zn. A 4-fold site of O is empty, 1.20 Å from the O, 2.14 Å from the C and 2.73 Å from the Zn. The two empty sites are 2.84 Å apart. Of the host's other atoms, these have drawn together: Ga–Ga from 3.61 to 2.81 Å. Of the host's other atoms, these have drawn apart: Ga–O from 1.94 to 2.63 Å, Ga–O from 1.94 to 2.74 Å and Ga–O from 1.94 to 2.53 Å.", "energy_eV": {"HSE06": 774.538}, "of_which_Kumagai_Oba_correction_eV": 3.272, "nearest_atoms": ["O -0.53 0.01 0.32", "C -0.39 0.73 -0.72", "Zn 2.25 0.25 -0.37", "O -1.23 1.67 -0.92", "O 0.59 0.50 -1.53", "O 2.49 -1.39 0.38", "O 2.50 1.90 0.40", "Ga -2.25 0.24 1.19", "Ga -0.04 1.94 2.78", "Ga -1.84 -3.00 0.82", "O 4.53 0.26 -0.54", "Ga -0.06 -1.43 2.85", "O -0.36 0.28 3.73", "O -1.98 -1.33 2.11", "O -1.96 1.83 2.07", "Ga -2.23 -1.30 -3.18"], "next_state_found": {"method": "HSE06", "higher_by_eV": {"HSE06": 0.17}, "net_spin_μB": 0, "structure": "One C lies between the sites, with 3 O at 1.24 to 1.30 Å. One Zn lies between the sites, with 4 O at 1.83 to 2.23 Å and 1 Ga at 2.55 Å. A 4-fold site of Ga is empty, 1.67 Å from the C and 1.22 Å from the Zn. A 3-fold site of O is empty, 2.73 Å from the C and 1.90 Å from the Zn. The two empty sites are 1.84 Å apart. Those two atoms are 2.73 Å apart. Of the host's other atoms, these have drawn together: Ga–O from 3.29 to 2.06 Å. Of the host's other atoms, these have drawn apart: Ga–O from 1.94 to 2.64 Å, Ga–O from 1.94 to 2.68 Å and O–Ga from 2.08 to 2.99 Å."}}, {"method": "HSE06", "charge": 4, "stable_for_fermi_levels_eV": null, "net_spin_μB": 1, "structure": "One C lies between the sites, with 3 O at 1.27 to 1.29 Å. One Zn lies 0.96 Å from a 4-fold site of Ga, with 4 O at 1.87 to 2.38 Å. A 3-fold site of O is empty, 2.84 Å from the C and 1.31 Å from the Zn. Those two atoms are 2.51 Å apart. Of the host's other atoms, these have drawn apart: Ga–O from 1.94 to 2.65 Å, Ga–O from 1.94 to 2.62 Å and O–Ga from 2.08 to 2.94 Å. Its largest moments, in μB, are 0.31 on Ga and 0.25 on Zn.", "energy_eV": {"HSE06": 776.762}, "of_which_Kumagai_Oba_correction_eV": 2.158}, {"method": "HSE06", "charge": 3, "stable_for_fermi_levels_eV": [1.75, 2.93], "net_spin_μB": 0, "structure": "One C lies between the sites, with 3 O at 1.26 to 1.30 Å. One Zn lies 0.93 Å from a 4-fold site of Ga, with 3 O at 1.88 to 2.31 Å and 1 Ga at 2.47 Å. A 3-fold site of O is empty, 2.91 Å from the C and 1.09 Å from the Zn. Those two atoms are 2.53 Å apart. Of the host's other atoms, these have drawn apart: Ga–O from 1.94 to 2.57 Å, Ga–O from 1.94 to 2.58 Å and O–Ga from 2.08 to 2.94 Å.", "energy_eV": {"HSE06": 778.028}, "of_which_Kumagai_Oba_correction_eV": 1.201, "nearest_atoms": ["C -1.66 -0.28 -0.58", "Zn 0.73 -0.40 0.24", "O -0.81 -0.56 -1.47", "O -1.49 -0.65 0.63", "O -2.73 0.42 -0.81", "Ga 0.13 1.99 0.08", "O 1.00 -2.25 0.36", "Ga 3.04 0.74 0.71", "Ga -3.55 -1.00 0.87", "O -3.08 -2.37 -0.46", "O 3.13 -0.78 -0.47", "O 0.35 0.67 2.96"], "next_state_found": {"method": "HSE06", "higher_by_eV": {"HSE06": 0.3}, "net_spin_μB": 0, "structure": "One C lies between the sites, with 2 O at 1.25 to 1.30 Å and 1 Ga at 2.07 Å. One Zn lies 0.79 Å from a 6-fold site of Ga, with 4 O at 1.88 to 2.09 Å. One O lies between the sites, with 1 C at 1.25 Å, 1 Zn at 2.09 Å and 4 O at 2.18 to 2.77 Å. A 4-fold site of O is empty, 2.46 Å from the C, 2.38 Å from the Zn and 1.44 Å from the O. A 3-fold site of O is empty, 1.41 Å from the C, 2.47 Å from the Zn and 1.44 Å from the O. The two empty sites are 2.84 Å apart. Of the host's other atoms, these have drawn together: Ga–Ga from 3.62 to 2.79 Å and Ga–O from 3.30 to 2.06 Å. Of the host's other atoms, these have drawn apart: Ga–O from 1.94 to 2.81 Å."}}, {"method": "HSE06", "charge": 2, "stable_for_fermi_levels_eV": null, "net_spin_μB": 1, "structure": "One C lies between the sites, with 2 O at 1.37 to 1.38 Å, 1 Ga at 2.06 Å and 1 Zn at 2.09 Å. One Zn lies 0.77 Å from a 6-fold site of Ga, with 3 O at 1.88 to 1.95 Å and 1 C at 2.09 Å. A 4-fold site of O is empty, 1.66 Å from the C and 2.36 Å from the Zn. Those two atoms are 2.09 Å apart. Of the host's other atoms, these have drawn apart: Ga–O from 1.94 to 2.56 Å and Ga–O from 1.94 to 2.56 Å. Its largest moments, in μB, are 0.45 on C, 0.14 on O, 0.13 on O and 0.10 on Zn.", "energy_eV": {"HSE06": 781.452}, "of_which_Kumagai_Oba_correction_eV": 0.549}, {"method": "HSE06", "charge": 1, "stable_for_fermi_levels_eV": null, "net_spin_μB": 0, "structure": "One C lies between the sites, with 2 O at 1.47 to 1.50 Å and 2 Ga at 1.96 to 2.04 Å. One Zn lies 0.30 Å from a 4-fold site of Ga, with 3 O at 1.83 to 1.90 Å. A 3-fold site of O is empty, 1.30 Å from the C and 2.13 Å from the Zn. Those two atoms are 3.18 Å apart.", "energy_eV": {"HSE06": 784.289}, "of_which_Kumagai_Oba_correction_eV": 0.125}, {"method": "HSE06", "charge": 0, "stable_for_fermi_levels_eV": [2.93, 3.05], "net_spin_μB": 1, "structure": "One C lies 0.73 Å from a 3-fold site of O, with 1 O at 1.45 Å, 2 Ga at 1.99 to 2.00 Å and 1 Zn at 2.15 Å. One Zn lies on a 4-fold site of Ga, with 3 O at 1.88 to 1.95 Å and 1 C at 2.15 Å. Those two atoms are 2.15 Å apart. Its largest moments, in μB, are 0.64 on C and 0.11 on Zn.", "energy_eV": {"HSE06": 786.82}, "of_which_Kumagai_Oba_correction_eV": 0, "nearest_atoms": ["C 0.52 0.79 0.51", "Zn -0.52 -0.79 -0.51", "O 0.18 0.74 1.92", "O -0.95 -0.78 -2.34", "O 0.57 -2.35 -0.20", "O -1.92 -0.77 0.86", "Ga -0.52 2.20 -0.45", "Ga 2.48 0.67 0.09", "O 2.35 2.38 1.57"], "next_state_found": {"method": "HSE06", "higher_by_eV": {"HSE06": 0.06}, "net_spin_μB": 1, "structure": "One Zn lies on a 6-fold site of Ga, with 5 O at 1.98 to 2.24 Å and 1 C at 2.25 Å. One C lies 0.74 Å from a 3-fold site of O, with 1 O at 1.45 Å, 2 Ga at 1.96 Å and 1 Zn at 2.25 Å. Those two atoms are 2.25 Å apart. Its largest moments, in μB, are 0.64 on C."}}, {"method": "HSE06", "charge": -1, "stable_for_fermi_levels_eV": [3.05, 4.12], "net_spin_μB": 0, "structure": "One Zn lies on a 6-fold site of Ga, with 1 C at 1.99 Å and 5 O at 2.05 to 2.36 Å. One C lies 0.61 Å from a 3-fold site of O, with 1 O at 1.61 Å, 2 Ga at 1.92 Å and 1 Zn at 1.99 Å. Those two atoms are 1.99 Å apart.", "energy_eV": {"HSE06": 789.872}, "of_which_Kumagai_Oba_correction_eV": 0.159, "nearest_atoms": ["Zn 0.98 0.00 -0.18", "C -0.98 0.00 0.18", "O -1.34 0.00 1.74", "Ga -1.87 1.50 -0.63", "Ga -1.87 -1.50 -0.63", "O 1.45 -1.65 -1.30", "O 1.45 1.65 -1.31", "O 2.91 0.00 0.65", "O 0.90 1.76 1.40", "O 0.91 -1.76 1.39"], "next_state_found": {"method": "HSE06", "higher_by_eV": {"HSE06": 0.43}, "net_spin_μB": 0, "structure": "One Zn lies on a 6-fold site of Ga, with 1 C at 1.97 Å and 5 O at 2.04 to 2.23 Å. One C lies 0.69 Å from a 3-fold site of O, with 1 O at 1.65 Å, 2 Ga at 1.93 Å and 1 Zn at 1.97 Å. Those two atoms are 1.97 Å apart."}}, {"method": "HSE06", "charge": -2, "stable_for_fermi_levels_eV": [4.12, 4.18], "net_spin_μB": 1, "structure": "One Zn lies on a 6-fold site of Ga, with 1 C at 1.92 Å and 5 O at 2.05 to 2.38 Å. One C lies on a 3-fold site of O, with 2 Ga at 1.86 Å and 1 Zn at 1.92 Å. Those two atoms are 1.92 Å apart. Its largest moments, in μB, are 0.78 on C.", "energy_eV": {"HSE06": 793.993}, "of_which_Kumagai_Oba_correction_eV": 0.603, "nearest_atoms": ["Zn 0.95 0.00 0.09", "C -0.95 0.00 -0.09", "Ga -1.99 1.52 -0.40", "Ga -1.99 -1.51 -0.40", "O 2.81 0.00 0.96", "O 1.45 -1.71 -1.02", "O 1.45 1.71 -1.03", "O 0.77 1.73 1.71", "O 0.77 -1.73 1.71"], "next_state_found": {"method": "HSE06", "higher_by_eV": {"HSE06": 0.13}, "net_spin_μB": 1, "structure": "One C lies on a 4-fold site of O, with 3 Ga at 1.88 to 1.97 Å and 1 Zn at 2.24 Å. One Zn lies on a 6-fold site of Ga, with 5 O at 2.02 to 2.29 Å and 1 C at 2.24 Å. Those two atoms are 2.24 Å apart. Its largest moments, in μB, are 0.69 on C."}}, {"method": "HSE06", "charge": -3, "stable_for_fermi_levels_eV": null, "net_spin_μB": 0, "structure": "One C lies on a 4-fold site of O, with 3 Ga at 1.85 to 1.93 Å and 1 Zn at 1.96 Å. One Zn lies on a 6-fold site of Ga, with 1 C at 1.96 Å and 5 O at 2.06 to 2.48 Å. Those two atoms are 1.96 Å apart.", "energy_eV": {"HSE06": 798.608}, "of_which_Kumagai_Oba_correction_eV": 1.418}], "search": {"charges_tried": [-5, -4, -3, -2, -1, 0, 1, 2, 3, 4, 5, 6, 7], "r2SCAN_relaxations_in_the_small_cell": 666, "r2SCAN_relaxations_in_the_main_cell": 83, "HSE06_relaxations": 41}, "host_crystal": {"lattice": "relaxed in r²SCAN", "primitive_cell_Å": ["0.0000 3.0389 0.0000", "-1.3883 0.0000 5.6397", "6.1273 -1.5195 0.0024"], "atoms_Å": ["Ga 0.7000 0.0000 1.6630", "Ga 4.0390 1.5195 3.9792", "Ga 3.9246 0.0000 1.0480", "Ga 0.8144 1.5195 4.5941", "O 1.1667 0.0000 3.4363", "O 3.5723 1.5195 2.2059", "O 2.0360 0.0000 0.3591", "O 2.7030 1.5195 5.2830", "O 5.0319 0.0000 4.2674", "O -0.2929 1.5195 1.3748"], "static_permittivity_in_r2SCAN_xx_yy_zz": [10.2, 10.4, 12.2], "supercells": {"small": {"atoms": 80, "nearest_image_Å": 9.5}, "main": {"atoms": 170, "nearest_image_Å": 12.6, "matrix": [[-2, -2, -1], [-4, 1, 0], [1, -1, -2]], "k_point": [0.23, -0.188, -0.083]}, "large": {"atoms": 340, "nearest_image_Å": 16.3}}}, "notes_on_the_results": {"notes_with_values_in_HSE06_unless_they_name_another_method": ["C_O–Zn_Ga(+5) has more of the host's atoms off their sites than at -3, so its further carriers may be held by the rearranged host as much as by the defect.", "C_O–Zn_Ga(+5) has a charge correction of 3.3 eV, so its energy is less sure.", "C_O–Zn_Ga(+5) fits a point charge poorly, so its correction may be off by 0.3 eV, by a rough estimate.", "C_O–Zn_Ga(+5) has a state in which atoms of the host have joined or left their sites, which isn't counted, whether the host or a guest holds the further holes. It would lie under the less positive charges for a Fermi level below 2.26 eV. The state that is given lies 1.03 eV above it.", "C_O(+5) has a charge correction of 3.4 eV, so its energy is less sure.", "C_O(+5) fits a point charge poorly, so its correction may be off by 0.2 eV, by a rough estimate.", "C_O(+6) has a state in which atoms of the host have joined or left their sites, which isn't counted, whether the host or a guest holds the further holes. It would lie under the less positive charges for a Fermi level below 1.61 eV.", "In HSE06 the host traps a hole by itself, 0.24 eV from the band's edge, so a further one that a defect holds no more than 0.05 eV deeper isn't counted."]}, "run_times": ["search of many r²SCAN relaxations, four at a time, in the small cell, 16 runs (80 atoms): 580 to 1,846 s each on 16 vCPUs (AMD EPYC).", "r²SCAN relaxation, in the main cell, 85 runs: 52 to 329 s each on 8 vCPUs (AMD EPYC, Intel Xeon).", "HSE06 band edges, in the primitive cell (10 atoms): 16 s on 32 vCPUs (AMD EPYC).", "r²SCAN band edges, in the primitive cell, 2 runs (10 atoms): 4 to 44 s each on 32 vCPUs (AMD EPYC).", "HSE06 relaxation, in the main cell, 42 runs: 7 to 18 s each on one H100.", "r²SCAN relaxation, in the large cell: 58 s on 32 vCPUs (AMD EPYC).", "r²SCAN relaxation, in the large cell, 6 runs: 6 to 11 s each on one H100.", "PBE0 relaxation, in the main cell, 7 runs: 6 to 9 s each on one H100.", "PBE0 band edges, in the primitive cell (10 atoms): 13 s on 32 vCPUs (AMD EPYC)."]}